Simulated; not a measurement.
{"formula": "FeCo2Ni9", "space_group": "P4/mmm", "property": "relaxed structure and formation energy", "method": {"name": "r²SCAN", "program": "dft", "known_error": "On magnetic metals in our tests, it missed measured formation enthalpies by 0.08 eV per atom and volumes by 2% on average. Its competing phases and elements may have used any of our builds. Put on one zero, their energies agreed within 0.13 meV per atom in nine of ten, but about one magnetic run in fifty ended in another state."}, "notes": ["A learned potential took the relaxation's first steps, and DFT finished it. No distortion of lower symmetry was looked for, except any that an order of spins or orbitals brings, so the crystal may be unstable against one.", "The hull is built from a list of measured and predicted phases of these elements, in the same method. Most of those were relaxed by a learned potential and then loosely by DFT, which in a few left the potential's cell as it was.", "In our tests the cohesive energies of 22 transition metals missed by 0.4 eV per atom on average, and a compound carries its elements' errors in proportion.", "The states at the Fermi level are averaged over about 0.1 eV.", "A label such as Ni1 counts that element's sites, in the structure's order.", "The formation energy is relative to ferromagnetic bcc Fe, ferromagnetic fcc Co (lower in r²SCAN than its usual form) and ferromagnetic fcc Ni.", "Our list of phases has no other structure of this formula, so none was compared.", "r²SCAN puts the magnetic metals Cr, Fe and Co too low in energy beside many of their compounds, so one that has been made can seem unstable, most of all where that element is among its competing phases. In our tests, the formation energies of CoSb, Co₂P, Zr₂Co, HfCo₂, FeGe, FeSi and Cr₃Si lay about 0.1 to 0.2 eV per atom above measured ones, but those of Pt's alloys with Cr or Fe (CrPt₃, FePt, FePt₃ and Fe₃Pt) lay about as far below.", "r²SCAN can give a metal moments that are too large, or that the real one lacks, and can choose the wrong order."], "structure": {"cell": {"a": 3.478, "c": 10.621}, "sites": [["Fe", "1a", 0, 0, 0], ["Co", "2g", 0, 0, 0.3337], ["Ni", "1c", 0.5, 0.5, 0], ["Ni", "2e", 0, 0.5, 0.5], ["Ni", "2h", 0.5, 0.5, 0.3336], ["Ni", "4i", 0, 0.5, 0.1669]], "relaxed_in": "r²SCAN", "before_relaxation": {"source": "a calculated one from the Alexandria database", "space_group": "P4/mmm", "cell": {"a": 3.528, "c": 10.594}, "sites": [["Fe", "1a", 0, 0, 0], ["Co", "2g", 0, 0, 0.3347], ["Ni", "1c", 0.5, 0.5, 0], ["Ni", "2e", 0, 0.5, 0.5], ["Ni", "2h", 0.5, 0.5, 0.3337], ["Ni", "4i", 0, 0.5, 0.1679]]}}, "values": {"formation_energy_eV_per_atom": -0.03, "energy_above_hull_meV_per_atom": 23, "cohesive_energy_eV_per_atom": 4.7, "band_gap_eV": 0.0, "states_at_fermi_level_per_eV_per_atom": 0.84, "unenhanced_sommerfeld_coefficient_mJ_per_K2_per_mol_of_atoms": 1.98, "density_g_per_cm3": 9.07, "volume_Å3_per_atom": 10.71, "magnetic_order": "ferromagnetic", "kind_of_order_is_decided_in_this_method": true, "net_moment_μB_per_formula_unit": 13.66, "dimensions_of_bonding": 3, "is_polar": false, "nearest_neighbours_Å": {"Co–Ni": 2.46, "Fe–Ni": 2.46, "Ni–Ni": 2.46}, "neighbours": {"Fe": "12 Ni (4 at 2.46 and 8 at 2.48 Å) [cuboctahedron]", "Co": "12 Ni (4 at 2.46 and 8 at 2.48 Å) [cuboctahedron]", "Ni1": "4 Fe at 2.46 Å and 8 Ni at 2.48 Å [cuboctahedron]", "Ni2": "8 Ni (4 at 2.46 and 4 at 2.48 Å) and 4 Co at 2.48 Å [cuboctahedron]", "Ni3": "4 Co at 2.46 Å and 8 Ni at 2.48 Å [cuboctahedron]", "Ni4": "8 Ni (4 at 2.46 and 4 at 2.48 Å), 2 Co at 2.48 Å and 2 Fe at 2.48 Å [cuboctahedron]"}, "shortest_distances_of_other_pairs_Å": {"Fe–Fe": 3.48, "Co–Co": 3.48, "Fe–Co": 3.54}, "lowest_mixture_of_other_formulas": [{"formula": "FeNi8", "space_group": "I4/mmm", "share_of_atoms": 0.6, "formation_energy_eV_per_atom": -0.06, "structure_is_from": "Alexandria"}, {"formula": "CoNi", "space_group": "Pmma", "share_of_atoms": 0.333, "formation_energy_eV_per_atom": -0.024, "structure_is_from": "our own calculations"}, {"formula": "FeNi3", "space_group": "Pm-3m", "share_of_atoms": 0.067, "formation_energy_eV_per_atom": -0.13, "structure_is_from": "the Materials Project"}], "energy_above_that_mixture_meV_per_atom": 23}, "notes_on_the_results": {"notes": ["The relaxed crystal is itself among the listed phases, one from Alexandria."]}, "run_times": {"relaxation_and_ground_state": ["The learned potential PET-OMat, first guess at the structure, which DFT may not use (12 atoms): 8 s on 4 vCPUs (AMD EPYC).", "r²SCAN single point, 7 runs (12 atoms): from 20 s (384 k-points, light settings) to 56 s (400 k-points, spin-polarised, light settings) on 4 vCPUs (Intel Xeon), summing to 4.4 min.", "r²SCAN single point, 13 runs (spin-polarised): from 15 s (24 atoms, 200 k-points, light settings) to 1.8 min (48 atoms, 96 k-points, light settings) on 16 vCPUs, summing to 9.9 min.", "r²SCAN relaxation, 4 runs (spin-polarised): from 11 s (12 atoms, 288 k-points, 5 steps) to 74 s (24 atoms, 162 k-points, 6 steps) on 16 vCPUs, summing to 3.4 min.", "r²SCAN single point with band energies (12 atoms, 726 k-points, bands at 164 k-points, spin-polarised): 16 s on 16 vCPUs (AMD EPYC).", "Together these used 3.9 vCPU-hours."]}}